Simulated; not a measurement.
{"material": "amorphous SiO₂/largely crystalline HfO₂ with an oxide layer of 50% Tc and 50% Y, at 3.6×10¹⁴ cations/cm²", "family": "thinner and thicker dipole layers between amorphous silica and largely crystalline hafnia", "design": {"dopant": "Tc", "codopant": "Y", "share": 50, "cations": 4}, "added_cations_1e14_per_cm2": {"Tc": 1.81, "Y": 1.81}, "method": "Learned potentials made this structure. NEP89 quenched the two films, and PET-MAD relaxed them, and then, with every mass set to 25 u, melted the middle of the stack at 5000 K, held it at 3200 K for 4.5 ps, cooled it to 1400 K in 9 ps and then to 100 K, and relaxed it. r²SCAN at 500 eV (PAW, Γ point, dipole correction) then relaxed it for up to 12 steps, towards 0.12 eV/Å. Atoms tagged 0 stayed where the potentials put them, and those tagged 2 moved as one body. The undoped stacks' and crystalline oxides' values were calculated beforehand in the DFT code, with the same PAW files. A threshold shift is the vacuum step of a blank, which is the same stack with a layer of HfO₂, less this stack's. In trials with Tc alone, at eight cations a cell, no chain of bonds joined the silica to the hafnia in 8 of 11 cells. The shift of such a cell is that of two separate faces with the oxide between them, and not of a bonded gate stack. The blank's layer has as many cations as this one. What HSE06 adds to the blank is taken from a blank with eight. No cell was tested for whether bonds still join the silica to the hafnia.", "check_against_measurements": "At this dose the method failed its check. With La, Al and Y, mean shifts from the blank were 0.165 V off, where predicting no shift gives 0.166, though the three came out in the measured order. From the stack with no layer, which wasn't the check's zero, they were 0.05 V off. The measured values were interpolated or scaled from other doses, and the other elements and quantities are unchecked at this one. No measured shift was compared for Tc. Measured with Y alone, in other stacks: −0.14 V for 0.1 nm of its oxide, and −0.22 V for 0.7 nm (Zheng et al., IEEE Transactions on Electron Devices, 2022).", "limits": "There is no silicon channel, gate metal or fixed charge, and the layer was put at the interface by hand. The potentials have no explicit long-range electrostatics. PET-MAD's energies favour large dipoles more than r²SCAN's do, so it probably exaggerates differences between layers. The slab's free faces can set its gap. The melt's height is fixed by an assumed volume for each oxide, which the added thickness mostly repeats.", "note": "This is one small glass. Its step scatters from glass to glass by 0.6 to 1.2 V, depending on the layer, so only the mean of many is a prediction. A state's shares are as the DFT code divides it among the atoms, and another division would give other shares.", "zero_of_the_shifts": "The blank only adds HfO₂ to HfO₂, which should shift nothing, yet its vacuum step lies 0.21 ± 0.05 V from that of the stack with no layer, for an unknown cause. So the zero of these shifts is unsure by about that much, and those from the blank were mostly more negative than the measured ones.", "threshold_shift_of_all_cells_V": {"mean": -0.266, "standard_error": 0.083, "cells": 114, "mean_from_the_stack_with_no_layer": -0.044}, "r2SCAN": {"vacuum_step_hafnia_less_silica_eV": -1.339, "slab_gap_eV": 0.606, "highest_filled_state_shares": {"O": 0.94, "Si": 0.0, "Hf": 0.06, "Tc": 0.0, "Y": 0.0}, "lowest_empty_state_shares": {"O": 0.49, "Si": 0.0, "Hf": 0.02, "Tc": 0.47, "Y": 0.0}, "threshold_shift_V": 0.11, "largest_force_left_eV_per_angstrom": 0.089, "dopants": {"Tc": {"effective_coordination_number": 4.22, "oxygen_bond_angstrom": 1.748, "share_of_its_oxygens_on_Si": 0.22, "share_of_its_oxygens_on_Hf": 0.44}, "Y": {"effective_coordination_number": 4.06, "oxygen_bond_angstrom": 2.191, "share_of_its_oxygens_on_Si": 0.89, "share_of_its_oxygens_on_Hf": 0.22}}, "Si_O_Si_bridges": 37, "oxygens_on_one_Si": 22, "O_O_bonds": 0}, "structure_from_the_learned_potentials": {"cell_angstrom": [10.5, 10.5, 29.0], "elements": "O Si Si O O O Si O O O O Si O Si Si O Si Si O O O Si Si O O O O O O O O O Si O O O Si Si O O O Si O O O O Si O Si O Si O O O O Si O O Si Si O O Si Si O O Si O Si O O O Hf O O Hf O O Hf O O O Hf Hf Hf O O Hf O O Hf O O Hf O O O Hf O O O O O O Hf Hf O O O O O O O O O O O Hf Hf O O O O O O Hf Hf O O Hf O O Hf Hf Hf O O O O Hf O Hf Hf Hf O O O O Tc O O O Tc O O O Y Y", "tags": "11011110011110101111101110110111100101000000001100000110011111001001000012212211222112212211122211111112211121121222122111212212221122222111122111111111111111", "positions_angstrom": [[1.543, 2.666, 9.933], [1.837, 8.248, 9.657], [0.545, 3.571, 9.038], [0.765, 2.678, 12.494], [10.112, 4.324, 10.157], [4.685, 3.426, 13.863], [3.586, 4.556, 13.193], [4.433, 6.752, 5.451], [5.133, 9.379, 5.947], [7.274, 9.511, 9.816], [4.858, 5.462, 9.684], [8.683, 4.923, 10.598], [9.593, 1.513, 14.187], [8.955, 9.348, 7.088], [1.692, 1.658, 16.355], [5.259, 4.156, 5.507], [4.58, 6.644, 16.665], [8.885, 10.459, 19.863], [7.803, 1.168, 19.772], [2.76, 1.064, 11.692], [4.815, 0.777, 14.913], [8.358, 6.497, 8.341], [3.684, 10.259, 11.292], [5.298, 7.716, 15.629], [3.07, 3.731, 11.87], [4.256, 7.725, 7.889], [8.74, 6.479, 9.95], [9.93, 6.713, 13.426], [6.817, 6.023, 8.265], [4.4, 5.899, 12.929], [4.226, 5.177, 16.055], [6.654, 1.58, 13.084], [6.179, 0.258, 9.543], [9.848, 2.943, 8.064], [9.446, 10.3, 8.302], [1.726, 1.829, 14.756], [4.066, 5.213, 5.885], [2.049, 2.511, 11.499], [5.896, 3.523, 7.918], [5.955, 1.586, 5.992], [10.474, 4.151, 5.774], [6.244, 3.152, 6.372], [1.408, 8.662, 8.125], [2.59, 8.597, 5.884], [10.284, 9.016, 6.162], [8.441, 7.936, 7.662], [8.39, 6.082, 13.353], [9.423, 0.014, 10.966], [6.064, 0.06, 6.606], [7.864, 3.404, 6.185], [1.165, 8.214, 6.592], [2.559, 4.74, 5.438], [1.379, 4.453, 7.941], [7.441, 1.342, 9.48], [4.2, 9.316, 12.484], [1.242, 4.994, 6.389], [0.971, 6.608, 6.421], [2.591, 6.77, 9.547], [0.38, 2.487, 14.046], [8.571, 0.143, 9.65], [5.032, 0.436, 10.628], [7.31, 4.253, 10.027], [9.262, 3.897, 6.849], [3.867, 6.323, 8.678], [2.889, 9.383, 10.177], [5.434, 0.229, 8.105], [4.122, 8.143, 6.29], [0.607, 8.087, 10.653], [6.134, 4.733, 8.979], [9.126, 5.378, 7.491], [7.634, 10.082, 6.448], [3.843, 5.244, 7.484], [9.222, 10.485, 15.336], [5.565, 7.717, 21.746], [5.564, 10.44, 21.552], [9.088, 4.302, 19.566], [9.065, 7.717, 21.744], [7.317, 5.231, 23.507], [6.821, 8.913, 16.672], [7.129, 3.728, 19.254], [9.067, 10.44, 21.553], [0.314, 2.79, 23.557], [9.065, 3.938, 23.134], [9.238, 4.729, 16.139], [4.098, 0.251, 18.406], [3.814, 5.231, 23.507], [9.063, 2.466, 21.744], [2.115, 7.067, 19.079], [3.814, 8.039, 23.559], [7.314, 2.789, 23.562], [9.049, 7.339, 18.871], [0.255, 3.271, 19.757], [0.04, 3.77, 15.013], [9.066, 9.187, 23.136], [0.315, 8.039, 23.558], [0.316, 10.482, 23.509], [7.983, 5.441, 14.773], [2.29, 3.361, 19.357], [3.008, 7.041, 17.057], [3.263, 1.515, 19.746], [7.549, 6.29, 19.912], [0.272, 9.109, 15.989], [9.43, 5.479, 18.011], [0.314, 5.232, 23.507], [2.065, 3.937, 23.134], [2.258, 5.072, 16.26], [9.955, 9.139, 13.769], [5.332, 1.69, 17.82], [7.315, 10.48, 23.509], [3.871, 6.608, 19.948], [2.645, 0.462, 16.961], [9.066, 5.191, 21.55], [2.111, 3.038, 17.132], [2.066, 10.44, 21.552], [5.565, 5.191, 21.551], [5.565, 2.466, 21.747], [5.652, 6.432, 17.839], [5.565, 3.938, 23.134], [7.314, 6.602, 22.034], [5.488, 9.432, 18.024], [6.8, 2.554, 15.663], [8.561, 4.952, 12.197], [2.065, 2.465, 21.744], [0.372, 8.08, 18.227], [3.815, 2.79, 23.56], [3.814, 1.351, 22.035], [7.237, 1.986, 17.904], [7.315, 8.039, 23.561], [2.064, 5.191, 21.551], [2.065, 9.187, 23.135], [0.239, 6.511, 20.009], [2.623, 9.192, 18.87], [0.314, 6.601, 22.033], [5.566, 9.187, 23.136], [0.313, 1.351, 22.034], [2.064, 7.717, 21.743], [3.815, 10.481, 23.51], [8.747, 3.206, 17.294], [4.141, 3.997, 19.386], [0.988, 9.893, 17.964], [0.4, 6.309, 15.833], [7.314, 1.351, 22.035], [3.814, 6.602, 22.033], [5.602, 5.254, 19.452], [2.396, 4.715, 14.265], [10.412, 0.266, 19.451], [1.905, 5.169, 18.335], [7.462, 7.288, 12.798], [0.444, 7.802, 14.666], [8.245, 7.675, 17.076], [8.278, 9.092, 19.407], [1.999, 7.849, 14.118], [5.732, 2.081, 14.385], [0.243, 1.014, 16.752], [7.483, 9.574, 14.889], [8.022, 0.253, 17.064], [9.337, 8.498, 11.661], [5.324, 7.752, 13.378]]}, "structure_after_r2SCAN": {"cell_angstrom": [10.5, 10.5, 29.0], "elements": "O Si Si O O O Si O O O O Si O Si Si O Si Si O O O Si Si O O O O O O O O O Si O O O Si Si O O O Si O O O O Si O Si O Si O O O O Si O O Si Si O O Si Si O O Si O Si O O O Hf O O Hf O O Hf O O O Hf Hf Hf O O Hf O O Hf O O Hf O O O Hf O O O O O O Hf Hf O O O O O O O O O O O Hf Hf O O O O O O Hf Hf O O Hf O O Hf Hf Hf O O O O Hf O Hf Hf Hf O O O O Tc O O O Tc O O O Y Y", "tags": "11011110011110101111101110110111100101000000001100000110011111001001000012212211222112212211122211111112211121121222122111212212221122222111122111111111111111", "positions_angstrom": [[1.553, 2.627, 9.868], [1.847, 8.245, 9.642], [0.545, 3.571, 9.038], [0.799, 2.711, 12.392], [10.133, 4.322, 10.159], [4.819, 3.392, 13.656], [3.687, 4.518, 13.032], [4.433, 6.752, 5.451], [5.133, 9.379, 5.947], [7.288, 9.533, 9.818], [4.864, 5.47, 9.685], [8.69, 4.891, 10.566], [9.653, 1.478, 14.072], [8.955, 9.348, 7.088], [1.802, 1.543, 16.174], [5.259, 4.156, 5.507], [4.714, 6.51, 16.477], [8.978, 10.341, 19.644], [7.892, 1.045, 19.548], [2.76, 1.047, 11.657], [4.841, 0.724, 14.651], [8.358, 6.497, 8.341], [3.686, 10.258, 11.243], [5.405, 7.589, 15.439], [3.136, 3.703, 11.727], [4.256, 7.725, 7.889], [8.742, 6.463, 9.951], [9.968, 6.65, 13.3], [6.817, 6.023, 8.265], [4.482, 5.873, 12.787], [4.38, 4.998, 15.96], [6.725, 1.474, 12.834], [6.186, 0.273, 9.533], [9.848, 2.943, 8.064], [9.446, 10.3, 8.302], [1.799, 1.765, 14.582], [4.066, 5.213, 5.885], [2.085, 2.497, 11.412], [5.896, 3.523, 7.918], [5.955, 1.586, 5.992], [10.474, 4.151, 5.774], [6.244, 3.152, 6.372], [1.408, 8.662, 8.125], [2.59, 8.597, 5.884], [10.284, 9.016, 6.162], [8.441, 7.936, 7.662], [8.404, 6.037, 13.262], [9.424, 0.044, 10.953], [6.064, 0.06, 6.606], [7.864, 3.404, 6.185], [1.165, 8.214, 6.592], [2.559, 4.74, 5.438], [1.379, 4.453, 7.941], [7.438, 1.364, 9.455], [4.199, 9.306, 12.422], [1.242, 4.994, 6.389], [0.971, 6.608, 6.421], [2.592, 6.766, 9.549], [0.442, 2.452, 13.931], [8.577, 0.184, 9.636], [5.037, 0.455, 10.612], [7.314, 4.236, 10.01], [9.262, 3.897, 6.849], [3.867, 6.323, 8.678], [2.9, 9.386, 10.128], [5.434, 0.229, 8.105], [4.122, 8.143, 6.29], [0.612, 8.087, 10.633], [6.134, 4.733, 8.979], [9.126, 5.378, 7.491], [7.634, 10.082, 6.448], [3.843, 5.244, 7.484], [9.273, 10.406, 15.153], [5.669, 7.592, 21.516], [5.668, 10.315, 21.322], [9.131, 4.135, 19.379], [9.169, 7.592, 21.514], [7.421, 5.106, 23.277], [6.934, 8.76, 16.503], [7.178, 3.576, 19.034], [9.171, 10.315, 21.323], [0.418, 2.665, 23.327], [9.169, 3.813, 22.904], [9.281, 4.63, 16.013], [4.209, 0.144, 18.194], [3.918, 5.106, 23.278], [9.167, 2.341, 21.514], [2.244, 6.97, 18.877], [3.918, 7.914, 23.329], [7.418, 2.664, 23.333], [9.182, 7.216, 18.668], [0.329, 3.149, 19.545], [0.148, 3.737, 14.915], [9.17, 9.062, 22.906], [0.419, 7.914, 23.329], [0.42, 10.357, 23.28], [8.023, 5.41, 14.686], [2.382, 3.263, 19.224], [3.136, 6.91, 16.839], [3.373, 1.402, 19.531], [7.685, 6.137, 19.673], [0.402, 8.991, 15.784], [9.573, 5.336, 17.858], [0.418, 5.107, 23.278], [2.169, 3.812, 22.904], [2.42, 4.91, 16.123], [9.969, 9.048, 13.622], [5.392, 1.588, 17.546], [7.419, 10.355, 23.28], [3.986, 6.488, 19.717], [2.757, 0.339, 16.744], [9.17, 5.066, 21.32], [2.219, 2.907, 16.972], [2.17, 10.315, 21.323], [5.669, 5.066, 21.321], [5.669, 2.341, 21.517], [5.803, 6.364, 17.643], [5.669, 3.813, 22.904], [7.418, 6.477, 21.804], [5.619, 9.344, 17.829], [6.891, 2.4, 15.431], [8.567, 4.867, 12.165], [2.169, 2.34, 21.515], [0.488, 7.982, 17.946], [3.919, 2.665, 23.33], [3.918, 1.226, 21.806], [7.289, 1.851, 17.688], [7.419, 7.914, 23.331], [2.168, 5.066, 21.321], [2.169, 9.062, 22.905], [0.374, 6.495, 19.784], [2.739, 9.083, 18.663], [0.418, 6.476, 21.803], [5.67, 9.062, 22.906], [0.417, 1.226, 21.804], [2.168, 7.592, 21.513], [3.919, 10.356, 23.281], [8.782, 3.089, 17.081], [4.23, 3.9, 19.142], [1.108, 9.798, 17.796], [0.517, 6.271, 15.631], [7.418, 1.226, 21.806], [3.918, 6.477, 21.803], [5.703, 5.13, 19.232], [2.515, 4.661, 14.127], [10.51, 0.164, 19.254], [1.992, 5.066, 18.163], [7.511, 7.244, 12.678], [0.486, 7.706, 14.514], [8.416, 7.541, 16.84], [8.388, 8.968, 19.176], [2.014, 7.772, 13.885], [5.813, 1.989, 14.137], [0.354, 0.89, 16.562], [7.518, 9.512, 14.733], [8.147, 0.127, 16.898], [9.287, 8.492, 11.518], [5.37, 7.74, 13.209]]}, "run_times": ["melt and quench of 2 cells with the learned potential PET-MAD, 64 runs (158 atoms): 2,080 to 5,128 s each on 4 vCPUs (AMD EPYC, Intel Xeon).", "r²SCAN relaxation, 128 runs (158 atoms): 125 to 677 s each on 16 vCPUs (AMD EPYC, Intel Xeon).", "HSE06 single point, 3 runs (158 atoms): 720 to 1,061 s each on 16 vCPUs (AMD EPYC)."]}